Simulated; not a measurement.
{"formula": "LaIn3", "space_group": "P6_3/mmc", "property": "relaxed structure and formation energy", "method": {"name": "r²SCAN", "program": "dft", "known_error": "On alloys and other crystals with few anions or none in our tests, it missed measured formation enthalpies by 0.05 eV per atom and volumes by 1.5% on average. Its competing phases and elements may have used any of our builds. Put on one zero, their energies agreed within 0.13 meV per atom in nine of ten, but about one magnetic run in fifty ended in another state."}, "notes": ["A learned potential took the relaxation's first steps, and DFT finished it. No distortion of lower symmetry was looked for, except any that an order of spins or orbitals brings, so the crystal may be unstable against one.", "The hull is built from a list of measured and predicted phases of these elements, in the same method. Most of those were relaxed by a learned potential and then loosely by DFT, which in a few left the potential's cell as it was.", "The states at the Fermi level are averaged over about 0.1 eV.", "A label such as La1 counts that element's sites, in the structure's order.", "The formation energy is relative to double hcp La and tetragonal In."], "values": {"formation_energy_eV_per_atom": -0.596, "energy_above_hull_meV_per_atom": 0, "cohesive_energy_eV_per_atom": 3.38, "band_gap_eV": 0.0, "states_at_fermi_level_per_eV_per_atom": 0.35, "unenhanced_sommerfeld_coefficient_mJ_per_K2_per_mol_of_atoms": 0.83, "density_g_per_cm3": 7.44, "volume_Å3_per_atom": 26.98, "magnetic_order": "none", "dimensions_of_bonding": 3, "is_polar": false, "nearest_neighbours_Å": {"In–In": 3.13, "La–In": 3.31}, "neighbours": {"La1": "12 In (6 at 3.41 and 6 at 3.42 Å) [cuboctahedron]", "La2": "12 In (6 at 3.31 and 6 at 3.43 Å) [anticuboctahedron]", "In1": "8 In (4 at 3.27 and 4 at 3.42 Å) and 4 La (2 at 3.31 and 2 at 3.42 Å) [cuboctahedron]", "In2": "8 In (2 at 3.13, 4 at 3.27 and 2 at 3.71 Å) and 4 La (2 at 3.41 and 2 at 3.43 Å) [anticuboctahedron]"}, "lowest_mixture_of_other_formulas": [{"formula": "LaIn4", "space_group": "Imma", "share_of_atoms": 0.625, "formation_energy_eV_per_atom": -0.478, "structure_is_from": "Alexandria"}, {"formula": "LaIn2", "space_group": "Imma", "share_of_atoms": 0.375, "formation_energy_eV_per_atom": -0.67, "structure_is_from": "the Materials Project"}], "energy_above_that_mixture_meV_per_atom": -46}, "measured": ["Measured on LaIn3 (AuCu3 type, Pm-3m): Sommerfeld coefficient 1.57 mJ/(K²·mol of atoms).", "Measured on LaIn3 (Pm-3m): Sommerfeld coefficient 1.57 mJ/(K² mol of atoms).", "Measured on LaIn3 (Pm-3m): band gap 0 eV (a metal, no gap).", "Measured on LaIn3 (AuCu3 type, Pm-3m): formation enthalpy -49.94 kcal/mol (298 K, DTA).", "Measured on LaIn3 (AuCu3 type, Pm-3m): formation enthalpy -209 kJ/mol (298 K, calorimetry)."], "structure": {"cell": {"a": 6.848, "c": 10.628}, "sites": [["La", "2a", 0, 0, 0], ["La", "2c", "1/3", "2/3", 0.25], ["In", "6g", 0.5, 0, 0], ["In", "6h", 0.8192, 0.6384, 0.25]], "relaxed_in": "r²SCAN", "before_relaxation": {"source": "a calculated one from the Alexandria database", "space_group": "P6_3/mmc", "cell": {"a": 6.852, "c": 10.726}, "sites": [["La", "2a", 0, 0, 0], ["La", "2c", "1/3", "2/3", 0.25], ["In", "6g", 0.5, 0, 0], ["In", "6h", 0.8218, 0.6436, 0.25]]}}, "notes_on_the_results": {"notes": ["Another structure of this formula, one built by analogy with a form of LaAl₃, in space group P6_3/mmc too, lies 2 meV per atom below the crystal, which counts as a tie, and has nearly the same volume.", "Another structure of this formula, one from the Materials Project in space group Pm-3m, lies 7 meV per atom above the crystal.", "No lower state came from starting with parallel or opposed spins."]}, "run_times": {"relaxation_and_ground_state": ["The learned potential PET-MAD, first guess at the structure, which DFT may not use (16 atoms): 8 s on 4 vCPUs (AMD EPYC).", "r²SCAN single point, 7 runs (16 atoms): from 22 s (144 k-points, light settings) to 62 s (100 k-points, spin-polarised, light settings) on 4 vCPUs (Intel Xeon), summing to 4.5 min.", "r²SCAN single point, 4 runs: from 15 s (16 atoms, 100 k-points, spin-polarised, light settings) to 23 s (32 atoms, 72 k-points, spin-polarised, light settings) on 16 vCPUs, summing to 73 s.", "r²SCAN relaxation, 2 runs (16 atoms): 6 s (144 k-points, 5 steps) and 9 s (320 k-points, 4 steps) on 16 vCPUs (AMD EPYC).", "r²SCAN single point with band energies (16 atoms, 144 k-points, bands at 74 k-points): 14 s on 16 vCPUs (AMD EPYC).", "Together these used 46 vCPU-minutes."]}}